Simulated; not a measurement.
{"formula": "Hf3Au2Zn4", "space_group": "C2/m", "property": "relaxed structure and formation energy", "method": {"name": "r²SCAN", "program": "our DFT code", "known_error": "On alloys and other crystals with few anions or none in our tests, it missed measured formation enthalpies by 0.05 eV per atom and volumes by 1.5% on average. Its competing phases and elements may have used any of our builds. Put on one zero, their energies agreed within 0.13 meV per atom in nine of ten, but about one magnetic run in fifty ended in another state."}, "notes": ["A learned potential took the relaxation's first steps, and DFT finished it. No distortion of lower symmetry was looked for, except any that an order of spins or orbitals brings, so the crystal may be unstable against one.", "The values with spin–orbit coupling rest on a further run, with no atom moved. All the others leave it out. In our tests on six compounds, our DFT code and VASP differed by 0.01 eV per atom on average in the coupling's effect on the formation energy.", "The hull is built from a list of measured and predicted phases of these elements, in the same method. Most of those were relaxed by a learned potential and then loosely by DFT, which in a few left the potential's cell as it was.", "In our tests the cohesive energies of 22 transition metals missed by 0.4 eV per atom on average, and a compound carries its elements' errors in proportion.", "The states at the Fermi level are averaged over about 0.1 eV.", "A label such as Hf1 counts that element's sites, in the structure's order.", "The formation energy is relative to hcp Hf, fcc Au and hcp Zn.", "Our list of phases has no other structure of this formula, so none was compared."], "values": {"formation_energy_eV_per_atom": -0.378, "energy_above_hull_meV_per_atom": 30, "cohesive_energy_eV_per_atom": 3.91, "band_gap_eV": 0.0, "states_at_fermi_level_per_eV_per_atom": 0.63, "unenhanced_sommerfeld_coefficient_mJ_per_K2_per_mol_of_atoms": 1.47, "density_g_per_cm3": 12.86, "volume_Å3_per_atom": 17.08, "magnetic_order": "none", "formation_energy_with_spin_orbit_eV_per_atom": -0.4, "band_gap_with_spin_orbit_eV": 0.0, "states_at_fermi_level_with_spin_orbit_per_eV_per_atom": 0.61, "dimensions_of_bonding": 3, "is_polar": false, "nearest_neighbours_Å": {"Zn–Zn": 2.49, "Au–Zn": 2.59, "Hf–Zn": 2.88}, "neighbours": {"Hf1": "8 Zn (6 at 2.96 and 2 at 3.05 Å), 4 Au at 2.96 Å and 2 Hf at 3.01 Å", "Hf2": "8 Zn at 2.88 to 3.02 Å, 4 Au (1 at 2.96, 2 at 2.97 and 1 at 3.02 Å) and 2 Hf at 3.01 Å", "Au": "5 Zn (3 at 2.59 to 2.60 and 2 at 2.93 to 2.94 Å) and 6 Hf (3 at 2.96, 2 at 2.97 and 1 at 3.02 Å)", "Zn1": "2 Zn at 2.49 and 3.15 Å, 3 Au (2 at 2.59 and 1 at 2.94 Å) and 6 Hf at 2.93 to 3.05 Å", "Zn2": "3 Zn (2 at 2.51 and 1 at 3.15 Å), 2 Au at 2.60 and 2.93 Å and 6 Hf (1 at 2.88, 3 at 2.96 and 2 at 3.02 Å)"}, "shortest_distances_of_other_pairs_Å": {"Au–Au": 3.92}, "lowest_mixture_of_other_formulas": [{"formula": "HfAuZn", "space_group": "P-62m", "share_of_atoms": 0.667, "formation_energy_eV_per_atom": -0.469, "structure_is_from": "OQMD"}, {"formula": "HfZn2", "space_group": "Fd-3m", "share_of_atoms": 0.333, "formation_energy_eV_per_atom": -0.288, "structure_is_from": "the Materials Project"}], "energy_above_that_mixture_meV_per_atom": 30}, "structure": {"cell": {"a": 9.749, "b": 4.433, "c": 8.267, "beta": 120.61}, "sites": [["Hf", "2a", 0, 0, 0], ["Hf", "4i", 0.3344, 0, 0.3311], ["Au", "4i", 0.3888, 0, 0.7246], ["Zn", "4i", 0.0625, 0, 0.4007], ["Zn", "4i", 0.2829, 0, 0.9561]], "relaxed_in": "r²SCAN", "before_relaxation": {"source": "a calculated one from the Alexandria database", "space_group": "C2/m", "cell": {"a": 9.811, "b": 4.507, "c": 8.369, "beta": 121.88}, "sites": [["Hf", "2a", 0, 0, 0], ["Hf", "4i", 0.3339, 0, 0.3318], ["Au", "4i", 0.389, 0, 0.7247], ["Zn", "4i", 0.059, 0, 0.3973], ["Zn", "4i", 0.28, 0, 0.9531]]}}, "notes_on_the_results": {"notes": ["No lower state came from starting with parallel or opposed spins."]}, "run_times": {"relaxation_and_ground_state": ["The learned potential PET-MAD, first guess at the structure, which DFT may not use (9 atoms): 11 s on 4 vCPUs (AMD EPYC).", "Our DFT code, r²SCAN single point, 4 runs (9 atoms): from 15 s (240 k-points, light settings) to 22 s (72 k-points, spin-polarised) on 4 vCPUs (AMD EPYC), summing to 70 s.", "Our DFT code, r²SCAN single point, 9 runs: from 14 s (9 atoms, 240 k-points, spin-polarised, light settings) to 73 s (18 atoms, 120 k-points, spin-polarised, light settings) on 16 vCPUs (AMD EPYC), summing to 4.1 min.", "Our DFT code, r²SCAN relaxation, 2 runs (9 atoms): 19 s (240 k-points, 7 steps) and 24 s (648 k-points, 4 steps) on 16 vCPUs (AMD EPYC).", "Our DFT code, r²SCAN single point with band energies (9 atoms, 324 k-points, bands at 414 k-points): 22 s on 16 vCPUs (AMD EPYC).", "Our DFT code, r²SCAN single point with density of states (9 atoms, 162 k-points, 1,296-point k-mesh for the density of states): 13 s on 16 vCPUs (AMD EPYC).", "Our DFT code, r²SCAN+SOC single point with density of states (9 atoms, 162 k-points, 1,296-point k-mesh for the density of states): 58 s on 16 vCPUs (AMD EPYC).", "Together these used 1.8 vCPU-hours."]}}